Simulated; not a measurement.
{"material": "amorphous Ta₉₃Si₇ oxide", "nominal_atomic_percent": {"O": 71.14, "Si": 2.02, "Ta": 26.84}, "how_its_cells_were_made": "The learned potential PET-MAD-S 1.6 cooled 6 melts of about 97 atoms (starting temperature 4400 to 4500 K) at 96 to 98 K/ps, with its pressure corrected to DFT's, to 45% of their starting temperature, and then to 300 K in a few ps. VASP, in r²SCAN+rVV10 without spin, then relaxed each glass's atoms and volume at 0 K. Springs kept the hot anions from pairing. So fast a quench leaves more disorder than a real glass has, and the composition may really crystallise or unmix.", "cell": "Number 1 of 6. One cell's values scatter about the glass's.", "atoms_in_the_cell": {"O": 69, "Si": 2, "Ta": 26}, "structure": {"method": "A learned potential's quench, last relaxed in r²SCAN+rVV10 by our DFT code.", "cubic_cell_side_angstrom": 11.168, "positions_angstrom": {"O": [[2.27, 8.43, 1.24], [4.66, 1.56, 4.33], [4.13, 9.22, 5.0], [4.9, 6.66, 4.95], [1.02, 10.72, 4.18], [9.41, 0.66, 7.51], [8.42, 6.81, 7.62], [10.09, 9.73, 10.9], [7.97, 3.89, 2.86], [7.37, 2.13, 8.09], [4.39, 6.45, 0.36], [7.78, 10.0, 6.61], [10.5, 8.0, 1.56], [0.05, 5.65, 2.94], [2.76, 5.83, 6.4], [7.47, 4.57, 6.64], [7.01, 4.73, 9.45], [8.12, 10.73, 9.38], [1.51, 9.03, 6.21], [8.05, 2.19, 5.19], [10.29, 9.02, 8.27], [6.71, 7.31, 9.95], [5.91, 8.0, 2.48], [8.74, 9.34, 3.05], [9.02, 4.95, 4.8], [10.05, 3.33, 6.74], [5.74, 10.54, 8.79], [1.46, 7.28, 8.33], [9.36, 7.17, 10.58], [10.06, 1.22, 10.44], [8.04, 0.53, 1.64], [10.73, 0.87, 2.04], [2.4, 1.85, 9.1], [5.56, 2.67, 2.2], [2.38, 2.08, 2.82], [4.88, 8.91, 10.97], [4.92, 2.61, 8.89], [7.8, 8.75, 0.8], [0.68, 1.19, 6.33], [10.65, 2.79, 4.19], [2.8, 9.84, 10.19], [3.33, 1.65, 6.56], [3.57, 4.65, 2.26], [6.61, 10.12, 4.04], [2.96, 10.31, 2.82], [5.6, 4.35, 4.13], [1.85, 0.04, 0.86], [5.8, 0.57, 6.53], [3.19, 10.41, 7.71], [6.86, 5.72, 1.04], [4.26, 7.75, 8.34], [3.19, 3.85, 4.83], [7.34, 7.89, 5.09], [1.51, 5.91, 0.74], [4.96, 3.8, 0.0], [1.73, 7.76, 3.7], [7.81, 2.79, 0.27], [9.5, 0.04, 4.89], [5.34, 10.4, 1.66], [2.95, 5.09, 9.59], [2.49, 3.17, 0.26], [4.86, 5.14, 7.59], [10.13, 8.49, 5.53], [9.54, 4.9, 8.82], [10.13, 3.38, 1.47], [10.93, 6.21, 6.6], [5.5, 3.14, 6.22], [4.19, 0.67, 11.14], [0.61, 11.14, 8.67]], "Si": [[4.79, 1.63, 5.93], [9.41, 8.45, 0.41]], "Ta": [[3.05, 6.31, 8.19], [3.13, 4.98, 0.44], [3.48, 10.07, 0.87], [8.24, 6.27, 9.34], [7.24, 0.17, 7.78], [8.66, 9.47, 4.94], [5.98, 7.4, 0.5], [3.75, 2.25, 10.36], [10.06, 1.55, 5.9], [2.31, 9.33, 4.48], [0.98, 7.23, 1.96], [0.12, 8.05, 7.05], [7.13, 10.15, 2.18], [4.24, 9.5, 9.05], [5.72, 8.28, 4.34], [7.36, 3.8, 4.79], [3.97, 3.04, 3.29], [9.47, 5.08, 6.93], [6.28, 3.63, 8.12], [10.02, 10.74, 9.27], [9.41, 1.71, 0.9], [1.34, 0.55, 2.56], [2.03, 0.73, 7.66], [6.58, 3.82, 1.13], [4.4, 5.01, 5.71], [10.05, 4.21, 3.2]]}}, "density": {"method": "The volume that VASP's r²SCAN+rVV10 gave after the learned potential's quench.", "known_error": "It was 4% from the measured density (root mean square) in 45 oxide glasses and dense films.", "g_per_cm3": 6.99}, "thermal_conductivity": {"method": "Calculated by the harmonic theory of Allen and Feldman, in r²SCAN+rVV10 without spin, by our plane-wave PAW DFT code. That relaxed the cell's atoms again at its volume, to 0.003 eV/Å, and found its force constants by perturbation theory, at 500 eV and Γ. They were interpolated to 4×4×4 wavevectors, with the long-ranged forces of the Born charges. A mode's diffusivity sums its couplings to the others by the heat flux, and we gave that sum's delta function a Gaussian's standard deviation of 1.2 meV, which is four spacings of the lower half of the modes. The modes have Bose–Einstein statistics, and the structure is frozen at every temperature. Anharmonicity, the long free paths of sound waves, any electrons' heat and a film's interfaces are left out.", "known_error": "It usually reads low, and it failed its check on films. For about 55 bulk oxide glasses at room temperature, it gave a median 0.8 of the measured value, and 0.65 to 1.1 for eight in ten. About a quarter of those were measured as diffusivities, which we multiplied by our own heat capacities. For 19 oxide and nitride films the median was 0.8 too, but that range was 0.5 to 1.6, and it predicted the changes between one laboratory's films no better than assuming none. In–Zn and In–Ga–Zn oxides read 0.45 to 0.75, and no oxide of Hf or Zr could be checked. Other temperatures are nearly unchecked, and the cold values can be much lower still, as Si₃N₄'s was at 100 K.", "cautions": ["Some of these results are doubtful; see the notes after them."], "at_300_k_w_per_m_k": 0.626, "along_x_y_and_z_at_300_k_w_per_m_k": [0.628, 0.636, 0.614], "by_temperature_w_per_m_k": {"100 K": 0.348, "150 K": 0.454, "200 K": 0.529, "250 K": 0.584, "300 K": 0.626, "400 K": 0.681, "500 K": 0.715, "600 K": 0.735}, "notes_on_the_results": {"cautions": ["In this cell, some interpolated modes away from Γ are imaginary, and are left out."]}}, "dielectric_response": {"method": "Perturbation theory in r²SCAN+rVV10 by our DFT code, on a shifted 2×2×2 mesh, with the ions' part from the harmonic modes at Γ. One soft mode can dominate that part in a cell.", "known_error": "These weren't themselves checked against measurements. In 356 oxide cells both constants were a median 2% above those of a method in VASP, whose static constant erred by about 25% against measured oxides. That one was 1.6 to 1.8 times too high for five of nine films with much La or Zr, and only 0.4 to 0.6 of the four highest measured constants, those of Nb₂O₅, SrTa₂O₆, LaLuO₃ and a bismuth borate.", "electronic_dielectric_constant": 4.04, "static_dielectric_constant": 19.8, "mean_born_charges_e": {"O": -2.42, "Si": 4.14, "Ta": 6.09}}, "run_times": ["r²SCAN+rVV10 relaxation, perturbation theory with a field and Allen–Feldman sums in our DFT code (97 atoms): 585 s on 16 vCPUs (AMD EPYC)."]}